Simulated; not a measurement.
{"formula": "CaGa2O4", "space_group": "Pna2_1", "property": "Seebeck coefficient against doping and temperature", "of": {"carriers": "holes"}, "method": {"name": "Boltzmann equation at a constant relaxation time, on HSE06's bands with spin–orbit coupling, as our own script fitted them to its levels and r²SCAN's", "program": "The DFT code and BoltzTraP2 26.3.1", "known_error": "In our only tests with gaps over 1 eV in r²SCAN, on three oxides and TiCoSb, whose gaps reach 2.2 eV, it fell short of all 14 measured coefficients, typically by a third. Our checks add no k-points between the lines that a note describes, so a value can occasionally be off by several times what they show, above all where many bands cross near an edge, as in a supercell."}, "notes": ["Each mass is that of one parabolic band with as many holes and the same conductivity or Seebeck coefficient.", "The values without an axis are for grains of all orientations side by side.", "While one sign of carrier conducts, the coefficient depends on how the relaxation time changes with energy, and not on its length. The second set of values has scattering in proportion to the density of states, which in doped crystals missed measurements by more, nearly always falling short, and sometimes had the wrong sign.", "Doping only moves the Fermi level in the static crystal's bands, which is crude at 10²¹ per cm³. Phonon drag and polarons are left out, and whether the crystal can be so doped or so heated isn't calculated.", "The remaining notes are on the crystal's structure and ground state.", "The gap in r²SCAN is typically 20 to 30% too narrow, by our tests."], "caution": "Some of these results are doubtful; see the notes after them.", "structure": {"cell": {"a": 10.329, "b": 7.727, "c": 9.133}, "sites": [["Ca", "4a", 0.1144, 0.0027, 0], ["Ca", "4a", 0.1796, 0.4933, 0.0482], ["Ga", "4a", 0.094, 0.6853, 0.6717], ["Ga", "4a", 0.1166, 0.2838, 0.6729], ["Ga", "4a", 0.129, 0.6917, 0.3448], ["Ga", "4a", 0.1517, 0.2399, 0.3458], ["O", "4a", 0.0314, 0.4764, 0.6081], ["O", "4a", 0.0423, 0.2404, 0.8529], ["O", "4a", 0.047, 0.1729, 0.1944], ["O", "4a", 0.0921, 0.1338, 0.5157], ["O", "4a", 0.1798, 0.6578, 0.8443], ["O", "4a", 0.1974, 0.4706, 0.3193], ["O", "4a", 0.2058, 0.7455, 0.5223], ["O", "4a", 0.2037, 0.7946, 0.1789]], "relaxed_in": "r²SCAN", "starting_structure": "a measured one from the Crystallography Open Database"}, "values": {"net_doping_per_cm3": [1e+18, 1e+19, 1e+20, 1e+21], "seebeck_coefficient_microvolt_per_K": {"300 K": [747, 548, 350, 156], "600 K": [805, 607, 408, 210], "900 K": [843, 645, 446, 249]}, "seebeck_coefficient_with_scattering_by_density_of_states_microvolt_per_K": {"300 K": [694, 495, 299, 119], "600 K": [778, 580, 382, 187], "900 K": [822, 624, 426, 228]}, "seebeck_coefficient_by_axis_microvolt_per_K": {"a": {"300 K": [746, 548, 350, 155], "600 K": [807, 609, 410, 213], "900 K": [850, 651, 453, 256]}, "b": {"300 K": [743, 545, 346, 150], "600 K": [800, 601, 403, 204], "900 K": [838, 640, 441, 244]}, "c": {"300 K": [756, 558, 361, 172], "600 K": [815, 617, 418, 220], "900 K": [848, 650, 451, 253]}}, "conductivity_over_relaxation_time_1e18_per_ohm_m_s": {"300 K": [0.0029, 0.029, 0.29, 2.4], "600 K": [0.0016, 0.016, 0.16, 1.4], "900 K": [0.0011, 0.011, 0.11, 1.0]}, "conductivity_over_relaxation_time_by_axis_1e18_per_ohm_m_s": {"a": {"300 K": [0.002, 0.02, 0.19, 1.6], "600 K": [0.0011, 0.011, 0.11, 0.97], "900 K": [0.00075, 0.0075, 0.075, 0.7]}, "b": {"300 K": [0.0048, 0.048, 0.47, 4.0], "600 K": [0.0025, 0.025, 0.25, 2.2], "900 K": [0.0017, 0.017, 0.17, 1.6]}, "c": {"300 K": [0.002, 0.02, 0.2, 1.7], "600 K": [0.0012, 0.012, 0.12, 1.1], "900 K": [0.00085, 0.0085, 0.084, 0.8]}}, "fermi_level_below_the_valence_band_top_eV": {"300 K": [-0.17, -0.11, -0.05, 0.01], "600 K": [-0.4, -0.28, -0.16, -0.04], "900 K": [-0.65, -0.47, -0.29, -0.11]}, "conductivity_mass_in_electron_masses": {"300 K": [9.6, 9.6, 9.8, 12], "600 K": [18, 18, 18, 20], "900 K": [26, 26, 26, 28]}, "seebeck_mass_in_electron_masses": {"300 K": [7.1, 7.1, 7.1, 6.5], "600 K": [5.6, 5.6, 5.6, 5.2], "900 K": [5.0, 5.0, 5.0, 4.8]}, "highest_power_factor_over_relaxation_time_1e10_W_per_m_K2_s": {"300 K": 6.2, "600 K": 6.4, "900 K": 6.3}, "doping_at_that_power_factor_per_cm3": {"300 K": 7e+20, "600 K": 1e+21, "900 K": 1e+21}, "seebeck_coefficient_at_that_power_factor_microvolt_per_K": {"300 K": 191, "600 K": 210, "900 K": 249}, "gap_of_these_bands_eV": 4.86}, "ground_state": {"method": "r²SCAN", "program": "dft", "energy_above_hull_meV_per_atom": 0, "magnetic_order": "none"}, "notes_on_the_results": {"notes": ["The holes are so heavy that they may hop rather than move in bands, which the calculation assumes.", "The bands are r²SCAN's, corrected by a fit to HSE06's own levels at 35 k-points. Near the edges the fit misses a point that is left out of it by about 2 meV, on average.", "The bands have a gap of 4.86 eV, against a gap of 3.77 eV in r²SCAN with spin–orbit coupling.", "Within 0.3 eV of their top, the valence bands have maxima at Γ (one valley, shared by 2 bands), at the zone-boundary point k = (0, 0, 0.5) (one valley, 0.01 eV lower), at Γ (one valley, 0.07 eV lower), at the zone-boundary point k = (0.5, 0, 0) (one valley, 0.08 eV lower) and further off at other points. Here k is in the reciprocal axes of the conventional cell. Valleys with a barrier of under 15 meV between them count as one. Where two bands cross, the interpolation can make the crossing look like a valley.", "The sums count the calculated bands' states within 1.2 eV of the band edges, with BoltzTraP2's limit on the Fermi function's argument (fd._FD_XMAX) set to 60. For the second set, our script finds the mean squared velocity at each energy in bins of 0.005 meV, on up to eight randomly shifted k-meshes.", "BoltzTraP2 interpolated the bands from 360 k-points that symmetry leaves distinct, and misses further points near the edges by about 1 meV. The crystal's lattice planes lie up to 10.3 Å apart, so each k-point near a band edge was put on a line of 16 across the zone, at right angles to those planes. As a check, the sums were repeated with lines of half as many, and with a Fourier series that is smoother from one line to the next, each time with other random shifts. That changes the given tables of Seebeck coefficients and conductivities by 5% or less, with a coefficient's size taken as at least 86 μV/K and at most 500.", "The highest power factor is sought among the dopings of 10¹⁷ to 10²¹ per cm³ that give the coefficient the carriers' own sign, and leave the Fermi level within 0.5 eV of the gap. At 600 and 900 K it is still rising at one of those limits."]}, "run_times": {"this_property": ["r²SCAN+SOC single point with band energies, 6 runs (56 atoms, 3×3×3 k-mesh): from 67 s (bands at 3 k-points) to 3.2 min (bands at 26 k-points) on 16 vCPUs, summing to 15 min.", "Gaussian-process model of a hybrid's correction to the bands, 3 runs: 1 to 2 s each on 4 vCPUs (AMD EPYC), summing to 5 s.", "HSE06+SOC single point with band energies, 5 runs (56 atoms, 8 k-points, bands at 6 k-points, light settings): 9.7 to 21 min each on 32 vCPUs, summing to 79 min.", "r²SCAN+SOC single point with band energies, 9 runs (56 atoms, 3×3×3 k-mesh): from 3.3 min to 12 min (both of those: bands at 31 k-points) on 16 vCPUs (Intel Xeon), summing to 67 min.", "BoltzTraP2, band interpolation and Boltzmann transport, 3 runs (56 atoms, 84 bands): from 58 s to 70 s (both of those: 360 irreducible k-points) on 4 vCPUs (AMD EPYC), summing to 3.1 min.", "BoltzTraP2, band interpolation and search for valleys (56 atoms, 84 bands, 81 irreducible k-points): 5 s on 4 vCPUs (AMD EPYC).", "Together these used 64 vCPU-hours."]}}